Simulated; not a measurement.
{"formula": "BaPdSc2Se4", "space_group": "Cmcm", "property": "effective masses", "method": {"name": "r²SCAN without spin–orbit coupling or phonons, as the bare bands' conductivity masses, averaged over each edge's carriers at 300 K", "program": "The DFT code and BoltzTraP2 26.3.1"}, "notes": ["A carrier's mass is the harmonic mean over directions.", "The distance to the next band is the least at one k-point, among the states within 0.1 eV of the edge.", "Coordinates of k are in the reciprocal axes of the conventional cell."], "caution": "Some of these results are doubtful; see the notes after them.", "structure": {"cell": {"a": 4.052, "b": 13.58, "c": 13.927}, "sites": [["Ba", "4c", 0, 0.1227, 0.25], ["Pd", "4c", 0, 0.8421, 0.25], ["Sc", "8f", 0, 0.369, 0.0737], ["Se", "4a", 0, 0, 0], ["Se", "4c", 0, 0.4496, 0.25], ["Se", "8f", 0, 0.2639, 0.6009]], "relaxed_in": "r²SCAN", "starting_structure": "a calculated one from the Alexandria database"}, "values": {"electron_mass_mₑ": 1.1, "electron_masses_by_direction_mₑ": {"along a": 0.52, "along b": 2.2, "along c": 2.9}, "electron_density_of_states_mass_mₑ": 2.3, "effective_density_of_conduction_states_at_300_K_per_cm3": 8.5e+19, "conduction_bottom_at": "near k = (0, 1, 0.17)", "distance_to_the_next_conduction_band_eV": 0.0, "hole_mass_mₑ": 1.0, "hole_masses_by_direction_mₑ": {"along a": 0.55, "along c": 1.1, "along b": 5.5}, "hole_density_of_states_mass_mₑ": 1.2, "effective_density_of_valence_states_at_300_K_per_cm3": 3.3e+19, "valence_top_at": "Γ", "distance_to_the_next_valence_band_eV": 0.05}, "ground_state": {"method": "r²SCAN", "program": "dft", "energy_above_hull_meV_per_atom": 101, "magnetic_order": "none"}, "notes_on_the_results": {"notes": ["HSE06 puts the conduction bottom near k = (0, 0.58, 0), so the electrons' masses may differ from these.", "The gap of these bands, 0.56 eV, is well under HSE06's with spin–orbit coupling, 1.04, so their edges may be other states than the real ones, or have other shapes.", "The remaining notes are on the crystal's structure and ground state.", "At its size, the gap in r²SCAN is typically 20 to 40% too narrow, by our tests, and can be under half the real one."], "on_the_method": {"known_error": "These bands' gap is far from HSE06's, which our tests don't cover, and a light band's mass can then be off by a factor of two or more."}}, "run_times": {"this_property": ["r²SCAN single point with band energies, 6 runs (16 atoms, 80 k-points): from 13 s (bands at 40 k-points) to 50 s (bands at 320 k-points) on 16 vCPUs (AMD EPYC), summing to 3.2 min.", "r²SCAN single point with band energies (16 atoms, 80 k-points, bands at 1 k-point): 22 s on 4 vCPUs (AMD EPYC).", "BoltzTraP2, band interpolation and Boltzmann transport (16 atoms, 6 bands, 557 irreducible k-points): 25 s on 4 vCPUs (AMD EPYC).", "Together these used 54 vCPU-minutes."]}}